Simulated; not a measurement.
{"material": "amorphous SiO₂/largely crystalline HfO₂ with an oxide layer of 75% Sr and 25% Pr", "family": "dipole layers between amorphous silica and largely crystalline hafnia", "design": {"dopant": "Sr", "codopant": "Pr", "share": 25}, "added_cations_1e14_per_cm2": {"Pr": 1.81, "Sr": 5.44}, "method": "Learned potentials made this structure. NEP89 quenched the two films, and PET-MAD relaxed them, and then, with every mass set to 25 u, melted the middle of the stack at 5000 K, held it at 3200 K for 4.5 ps, cooled it to 1400 K in 9 ps and then to 100 K, and relaxed it. r²SCAN in our DFT code at 500 eV (PAW, Γ point, dipole correction) then relaxed it for up to 12 steps, towards 0.12 eV/Å. Atoms tagged 0 stayed where the potentials put them, and those tagged 2 moved as one body. The undoped stacks' and crystalline oxides' values were calculated beforehand in our DFT code, with the same PAW files. A threshold shift is the vacuum step of a blank, which is the same stack with a layer of HfO₂, less this stack's. The learned potential is poor for open 4f shells, so it melted La in place of Pr, and only the DFT relaxation tells the two apart. There Pr is trivalent, with its 4f electrons held in the core, so their levels are left out of the gap.", "check_against_measurements": "This method missed its check: for six elements, differences between mean shifts were 0.32 V off, where 0.25 was allowed and predicting no change gives 0.44. That supports a large change's direction, and not its size. The other quantities are unchecked. No measured shift was compared for Pr. Measured with Sr alone, in other stacks: the most negative of five caps of unknown dose (Kirsch et al., Applied Physics Letters, 2008), whose shifts were 0.25 to 0.6 V in size (Sivasubramani et al., VLSI Symposium 2007).", "limits": "There is no silicon channel, gate metal or fixed charge, and the layer was put at the interface by hand. The potentials have no explicit long-range electrostatics. PET-MAD's energies favour large dipoles more than r²SCAN's do, so it probably exaggerates differences between layers. The slab's free faces can set its gap. The melt's height is fixed by an assumed volume for each oxide, which the added thickness mostly repeats.", "note": "This is one small glass. Its step scatters from glass to glass by 0.6 to 1.2 V, depending on the layer, so only the mean of many is a prediction. A state's shares are as our DFT code divides it among the atoms, and another division would give other shares.", "caution": "Some of these results are doubtful; see the notes after them.", "zero_of_the_shifts": "The blank only adds HfO₂ to HfO₂, which should shift nothing, yet its vacuum step lies 0.26 ± 0.05 V from that of the stack with no layer, for an unknown cause. So the zero of these shifts is unsure by about that much, and those from the blank were mostly more negative than the measured ones.", "threshold_shift_of_all_cells_V": {"mean": -0.888, "standard_error": 0.077, "cells": 127, "mean_from_the_stack_with_no_layer": -0.621}, "r2SCAN": {"vacuum_step_hafnia_less_silica_eV": -1.352, "slab_gap_eV": 3.683, "highest_filled_state_shares": {"O": 0.95, "Si": 0.0, "Hf": 0.05, "Pr": 0.0, "Sr": 0.0}, "lowest_empty_state_shares": {"O": 0.41, "Si": 0.0, "Hf": 0.48, "Pr": 0.01, "Sr": 0.1}, "threshold_shift_V": -0.241, "largest_force_left_eV_per_angstrom": 0.053, "dopants": {"Pr": {"effective_coordination_number": 5.04, "oxygen_bond_angstrom": 2.396, "share_of_its_oxygens_on_Si": 0.7, "share_of_its_oxygens_on_Hf": 0.4}, "Sr": {"effective_coordination_number": 5.37, "oxygen_bond_angstrom": 2.555, "share_of_its_oxygens_on_Si": 0.5, "share_of_its_oxygens_on_Hf": 0.61}}, "Si_O_Si_bridges": 38, "oxygens_on_one_Si": 20, "O_O_bonds": 0}, "structure_from_the_learned_potentials": {"cell_angstrom": [10.5, 10.5, 29.0], "elements": "O O O Si O Si O Si O O O Si Si O Si O Si O O Si O O O Si Si O O O Si Si O Si O Si O Si O Si O Si O O Si O Si O O O O Si O O O O O O O O O O Si O Si O Si O O O O O Si O O O O O Hf O Hf Hf Hf Hf O O O O Hf O O Hf O O Hf O O Hf O O Hf O O O Hf O O O O Hf O Hf Hf O O O Hf O Hf O Hf O Hf O O Hf O O O O O O O O O O Hf Hf O Hf O Hf O O Hf O O Pr O Pr Sr O Sr O O O Sr Sr O O Sr Sr O", "tags": "00010110010111000001011011011100011010101001101101001010110000110101000111112111221121212222221222112111212122122211121211122221211211212212211211111111111111111", "positions_angstrom": [[5.747, 2.725, 7.546], [1.735, 3.892, 5.577], [0.318, 4.396, 7.724], [6.528, 2.801, 8.925], [6.294, 5.914, 7.406], [4.5, 3.316, 11.274], [1.342, 4.061, 10.21], [0.259, 4.372, 6.096], [9.318, 0.576, 5.315], [0.488, 2.449, 12.086], [5.131, 6.697, 5.31], [7.566, 8.33, 16.322], [0.585, 5.127, 9.22], [3.736, 9.089, 15.495], [8.843, 1.992, 5.976], [10.344, 5.91, 5.693], [7.461, 5.685, 8.508], [9.013, 8.357, 5.955], [1.593, 8.544, 7.679], [6.254, 9.58, 11.18], [6.5, 4.325, 5.355], [5.77, 9.1, 9.644], [6.5, 9.45, 15.906], [5.953, 2.95, 5.957], [1.707, 7.972, 9.223], [6.73, 5.615, 13.266], [3.918, 0.04, 8.542], [9.825, 5.66, 10.046], [1.742, 3.396, 11.616], [4.376, 8.991, 8.839], [9.634, 3.344, 5.486], [9.035, 6.769, 6.157], [1.346, 0.962, 8.348], [0.542, 1.821, 13.611], [3.069, 2.445, 11.288], [6.416, 5.857, 5.776], [0.725, 8.652, 10.256], [2.049, 9.017, 6.197], [7.379, 1.471, 9.19], [10.226, 0.905, 8.379], [7.152, 6.358, 9.92], [4.352, 7.884, 7.649], [3.193, 3.701, 6.305], [1.636, 6.368, 9.012], [6.294, 5.962, 14.776], [0.735, 9.336, 5.339], [3.236, 8.372, 9.857], [4.215, 4.854, 11.058], [9.304, 1.963, 7.545], [8.29, 1.238, 10.515], [8.743, 6.346, 7.73], [9.842, 10.011, 7.652], [2.168, 4.161, 13.006], [4.4, 3.028, 5.392], [6.718, 8.246, 11.924], [3.531, 5.275, 6.786], [5.467, 2.811, 10.112], [5.111, 2.96, 12.755], [7.236, 1.981, 5.64], [2.794, 10.474, 6.304], [9.833, 9.723, 6.052], [7.792, 6.409, 5.202], [3.506, 7.758, 14.621], [5.189, 10.498, 11.912], [3.943, 6.858, 6.412], [9.786, 0.943, 9.926], [7.516, 4.09, 8.825], [10.363, 6.038, 14.69], [2.828, 7.73, 5.599], [3.059, 2.506, 7.427], [2.815, 0.906, 7.657], [7.763, 10.286, 11.064], [2.136, 8.079, 20.216], [9.888, 0.746, 13.906], [6.067, 4.692, 15.73], [1.147, 9.464, 15.758], [0.429, 5.474, 23.368], [2.158, 5.637, 19.499], [0.301, 7.666, 15.814], [0.353, 0.883, 19.735], [2.18, 8.138, 22.263], [7.428, 5.474, 23.368], [9.007, 0.138, 19.655], [1.006, 4.557, 16.906], [7.43, 6.726, 21.784], [2.116, 1.254, 13.716], [9.178, 8.137, 22.266], [7.593, 8.083, 17.942], [7.427, 4.003, 21.98], [5.675, 2.887, 22.27], [0.428, 9.253, 21.98], [9.177, 4.326, 23.795], [7.43, 0.222, 23.374], [7.426, 1.476, 21.792], [0.539, 7.541, 17.713], [0.428, 0.221, 23.374], [5.683, 9.575, 23.795], [2.178, 4.324, 23.797], [1.139, 4.024, 18.755], [5.562, 2.814, 20.202], [7.431, 9.255, 21.977], [3.9, 0.508, 17.843], [4.664, 4.243, 17.09], [0.416, 2.924, 14.798], [5.673, 1.518, 23.746], [3.566, 7.995, 18.004], [2.176, 6.766, 23.735], [0.457, 6.975, 19.615], [5.678, 6.769, 23.738], [3.927, 5.474, 23.366], [1.338, 4.768, 14.99], [3.925, 4.001, 21.978], [9.176, 9.573, 23.798], [9.18, 1.516, 23.746], [2.698, 9.506, 17.183], [5.785, 8.001, 20.142], [3.69, 2.512, 14.105], [2.176, 1.514, 23.748], [5.835, 0.635, 16.773], [5.676, 4.328, 23.792], [4.0, 2.013, 19.307], [6.387, 0.133, 18.737], [1.177, 0.042, 18.202], [2.176, 2.884, 22.273], [0.428, 6.726, 21.782], [3.928, 6.727, 21.782], [2.181, 9.572, 23.793], [3.135, 3.426, 18.197], [9.181, 6.767, 23.74], [9.136, 7.935, 20.158], [5.055, 5.576, 18.547], [0.428, 1.474, 21.791], [2.054, 2.364, 20.11], [3.353, 3.927, 15.443], [9.176, 2.886, 22.272], [3.847, 6.91, 19.563], [3.925, 1.475, 21.79], [5.681, 8.138, 22.264], [10.006, 5.212, 19.354], [3.93, 0.221, 23.373], [3.933, 9.254, 21.979], [9.07, 8.815, 15.887], [7.454, 9.241, 19.592], [0.428, 4.001, 21.98], [4.848, 6.767, 14.569], [5.007, 6.73, 11.942], [7.735, 1.309, 16.503], [9.932, 0.613, 16.262], [7.483, 6.001, 19.452], [3.29, 8.072, 13.04], [8.901, 8.07, 10.119], [5.521, 2.582, 17.67], [7.324, 6.924, 15.577], [4.983, 1.421, 15.062], [7.63, 2.16, 19.017], [6.99, 1.164, 13.544], [10.172, 2.461, 18.82], [8.104, 2.332, 11.64], [8.319, 4.716, 11.644], [2.654, 10.064, 11.836], [2.268, 6.84, 15.229]]}, "structure_after_r2SCAN": {"cell_angstrom": [10.5, 10.5, 29.0], "elements": "O O O Si O Si O Si O O O Si Si O Si O Si O O Si O O O Si Si O O O Si Si O Si O Si O Si O Si O Si O O Si O Si O O O O Si O O O O O O O O O O Si O Si O Si O O O O O Si O O O O O Hf O Hf Hf Hf Hf O O O O Hf O O Hf O O Hf O O Hf O O Hf O O O Hf O O O O Hf O Hf Hf O O O Hf O Hf O Hf O Hf O O Hf O O O O O O O O O O Hf Hf O Hf O Hf O O Hf O O Pr O Pr Sr O Sr O O O Sr Sr O O Sr Sr O", "tags": "00010110010111000001011011011100011010101001101101001010110000110101000111112111221121212222221222112111212122122211121211122221211211212212211211111111111111111", "positions_angstrom": [[5.747, 2.725, 7.546], [1.735, 3.892, 5.577], [0.318, 4.396, 7.724], [6.567, 2.782, 8.904], [6.294, 5.914, 7.406], [4.466, 3.193, 11.138], [1.348, 3.93, 10.04], [0.259, 4.372, 6.096], [9.318, 0.576, 5.315], [0.443, 2.194, 11.748], [5.131, 6.697, 5.31], [7.365, 7.813, 16.01], [0.552, 5.094, 9.205], [3.539, 8.648, 15.106], [8.843, 1.992, 5.976], [10.344, 5.91, 5.693], [7.461, 5.685, 8.508], [9.013, 8.357, 5.955], [1.593, 8.544, 7.679], [6.162, 9.547, 11.253], [6.5, 4.325, 5.355], [5.692, 9.035, 9.719], [6.211, 8.818, 15.591], [5.953, 2.95, 5.957], [1.66, 7.941, 9.207], [6.76, 5.246, 13.04], [3.918, 0.04, 8.542], [9.819, 5.57, 10.111], [1.709, 3.153, 11.372], [4.334, 8.984, 8.849], [9.634, 3.344, 5.486], [9.035, 6.769, 6.157], [1.346, 0.962, 8.348], [0.315, 1.586, 13.271], [3.072, 2.232, 11.184], [6.416, 5.857, 5.776], [0.687, 8.575, 10.285], [2.049, 9.017, 6.197], [7.414, 1.443, 9.11], [10.226, 0.905, 8.379], [7.08, 6.409, 9.876], [4.352, 7.884, 7.649], [3.193, 3.701, 6.305], [1.582, 6.344, 8.989], [6.201, 5.42, 14.541], [0.735, 9.336, 5.339], [3.175, 8.347, 9.818], [4.094, 4.689, 10.84], [9.304, 1.963, 7.545], [8.257, 1.214, 10.474], [8.743, 6.346, 7.73], [9.842, 10.011, 7.652], [2.044, 3.91, 12.774], [4.4, 3.028, 5.392], [6.726, 8.245, 11.987], [3.531, 5.275, 6.786], [5.499, 2.647, 10.073], [5.03, 2.886, 12.641], [7.236, 1.981, 5.64], [2.794, 10.474, 6.304], [9.833, 9.723, 6.052], [7.792, 6.409, 5.202], [3.458, 7.238, 14.304], [5.042, 10.412, 11.966], [3.943, 6.858, 6.412], [9.737, 0.826, 9.908], [7.516, 4.09, 8.825], [10.219, 5.698, 14.125], [2.828, 7.73, 5.599], [3.059, 2.506, 7.427], [2.815, 0.906, 7.657], [7.623, 10.337, 11.087], [1.912, 7.55, 19.784], [9.688, 0.481, 13.559], [5.98, 4.064, 15.381], [0.926, 9.001, 15.229], [0.19, 4.86, 22.944], [1.941, 5.115, 19.08], [0.064, 7.259, 15.375], [0.136, 0.381, 19.275], [1.941, 7.524, 21.839], [7.188, 4.86, 22.944], [8.787, -0.366, 19.244], [0.802, 4.127, 16.523], [7.19, 6.113, 21.36], [1.848, 1.011, 13.556], [8.939, 7.524, 21.842], [7.435, 7.614, 17.62], [7.187, 3.389, 21.556], [5.436, 2.273, 21.846], [0.188, 8.639, 21.556], [8.937, 3.712, 23.371], [7.19, -0.392, 22.95], [7.187, 0.862, 21.368], [0.417, 7.127, 17.272], [0.189, -0.393, 22.95], [5.444, 8.961, 23.371], [1.939, 3.71, 23.373], [0.934, 3.515, 18.337], [5.338, 2.236, 19.79], [7.192, 8.641, 21.552], [3.641, -0.08, 17.45], [4.484, 3.684, 16.724], [-0.009, 2.817, 14.274], [5.434, 0.905, 23.322], [3.358, 7.442, 17.561], [1.937, 6.153, 23.311], [0.242, 6.466, 19.175], [5.439, 6.156, 23.313], [3.688, 4.86, 22.942], [1.229, 4.442, 14.645], [3.685, 3.387, 21.553], [8.937, 8.959, 23.374], [8.94, 0.903, 23.322], [2.427, 8.937, 16.774], [5.542, 7.446, 19.725], [3.536, 2.165, 13.753], [1.936, 0.9, 23.324], [5.55, 0.038, 16.352], [5.436, 3.715, 23.368], [3.782, 1.442, 18.891], [6.155, -0.399, 18.333], [0.889, -0.466, 17.704], [1.937, 2.27, 21.848], [0.188, 6.112, 21.358], [3.689, 6.113, 21.358], [1.941, 8.958, 23.369], [2.927, 2.885, 17.798], [8.941, 6.154, 23.316], [8.925, 7.39, 19.746], [4.854, 5.039, 18.142], [0.189, 0.86, 21.366], [1.808, 1.785, 19.678], [3.154, 3.522, 15.126], [8.937, 2.272, 21.847], [3.644, 6.386, 19.139], [3.686, 0.861, 21.366], [5.442, 7.524, 21.839], [9.8, 4.712, 18.874], [3.691, -0.392, 22.949], [3.693, 8.64, 21.555], [8.833, 8.373, 15.526], [7.23, 8.756, 19.244], [0.189, 3.387, 21.556], [4.769, 6.235, 14.431], [5.284, 6.452, 11.625], [7.455, 0.752, 16.036], [9.699, 0.12, 15.867], [7.272, 5.494, 18.992], [3.389, 7.51, 12.714], [8.841, 8.034, 10.324], [5.285, 1.995, 17.295], [7.242, 6.32, 15.411], [4.739, 1.027, 14.75], [7.387, 1.639, 18.557], [6.916, 1.301, 13.436], [9.951, 1.924, 18.304], [8.135, 2.354, 11.568], [8.952, 4.544, 12.144], [2.567, 9.606, 11.97], [2.125, 6.424, 14.877]]}, "notes_on_the_results": {"known_limit": "Where our DFT code holds a lanthanide's 4f shell in the core, it uses pslibrary's PAW files with an added f projector. That projector was set by agreement with VASP, so a repeat in VASP isn't wholly independent. "}, "run_times": ["melt and quench of 2 cells with the learned potential PET-MAD, 64 runs (161 atoms): 2,069 to 5,123 s each on 4 vCPUs (AMD EPYC, Intel Xeon).", "r²SCAN relaxation in our DFT code, 127 runs (161 atoms): 134 to 1,292 s each on 16 vCPUs (AMD EPYC, Intel Xeon).", "HSE06 single point in our DFT code, 4 runs (161 atoms): 418 to 782 s each on 16 vCPUs (AMD EPYC, Intel Xeon)."]}